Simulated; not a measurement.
{"step": "AlH3Cl* → AlH3* + Cl*", "face": "θ-CuAl₂(001)", "about": "Part of a network of reactions for the thermal atomic layer deposition of CuAl2 on itself. The slab was cut from the crystal at rev-vdW-DF2's lattice (a = 6.044, c = 4.870 Å), and is 7.1 Å thick, with its lowest 55% of atoms held and Al outermost. In rev-vdW-DF2 it had the lowest surface energy of 29 endings of 9 low-index faces that aren't polar, each in its smallest cell, at chemical potentials midway between those of the film's equilibria with its two neighbouring solids. In rev-vdW-DF2's tests of this slab with Cl, CO and an adatom, a finer k-mesh than the energies' moved an energy of adsorption by up to 0.07 eV (5.8%), a wider cell (where the site was the same) by 0.02 eV (1.8%), and more held layers by 0.10 eV (8.0%), where the percentages are of those energies' mean size. The film is taken to be this form of the crystal, though it may grow in another, or be amorphous.", "method": "Plane-wave PAW DFT in our DFT code. rev-vdW-DF2 made the structures and vibrations, from starts that learned potentials proposed, and r²SCAN+rVV10, optB88-vdW and RPBE are single points on those structures. optB88-vdW is close kin to rev-vdW-DF2, so their agreement shows little, and RPBE has no dispersion, so it binds large fragments too weakly. A star marks what is adsorbed. Each fragment is alone in its cell on a clean face, where a film that grows is crowded and rough. Energies are electronic, with no zero-point energy unless they say so. The slab is Al64Cu24, with its lowest 48 atoms held, in a cell of 1.46 nm² by 25 Å, with a dipole correction. Its k-mesh is 3×3 for structures and 3×3 for energies, which are extrapolated from a Gaussian smearing of 0.2 eV. Each energy had a search for lower electronic states. rev-vdW-DF2's also tested for a magnet, and the other methods have spin only where it found one. Wavenumbers are with the slab held still, so by the reduced mass the stretch of a bond to one of its atoms is too low, by up to about half where that atom is much the lighter. Reactants and products are each at their lowest found, and apart, from runs that aren't among those timed here. Atoms count as bonded within 1.22 times the sum of their covalent radii plus 0.1 Å, and hollows of different stacking aren't told apart.", "search": "The learned potential PET-MAD began 18 scans and 40 guesses with the bonds half made, and refined the lowest, which it also tried at 24 other places. Another learned potential climbed from 32 copies of the lowest tops. DFT tried 3 of the lowest paths, and a lower one may exist. Moves between sites and conformers are taken to be faster than the step. One calculator jumped between all these structures, which is the likely cause of any warning on its trajectory's energy.", "known_errors": ["Against 15 barriers of small molecules on Ru, Rh, Ir and NiAl, derived from measurements (three are those of functionals that match molecular beams, one of them RPBE), the mean absolute error was 0.41 eV (46% of the mean size) in rev-vdW-DF2, 0.50 (55%) in r²SCAN+rVV10, 0.35 (39%) in optB88-vdW and 0.16 (18%) in RPBE. On average rev-vdW-DF2 put the 7 from the gas 0.56 eV (77%) too low, the 5 splittings on the surface 0.29 eV (31%) too low and the 3 recombinations 0.28 eV (22%) too high. In rev-vdW-DF2, 29 differences between them of over 0.2 eV (0.87 on average) were 58% off, and 86% had the right sign. So rev-vdW-DF2 missed our pass mark (0.2 eV and 25%, with differences under 50% off and 85% right in sign). RPBE met it. Trends between faces are barely tested. No measured case had a halogen, a precursor or a large ligand, or was on Mo or a silicide.", "In all 26 whole reactions that were checked against tabulated enthalpies (of metal halides, carbonyls and RuO₄), all four methods put the way from the gaseous precursor to the film too far uphill, by a mean 1.6 to 1.9 eV a molecule (47% to 57% of the mean size). Their spread doesn't show this error, and how it's shared among the steps is unknown.", "A random 162 steps were searched again on PET-MAD alone, about three times as hard and from another seed. In rev-vdW-DF2 its top was over 0.1 eV lower (about 14% of a typical barrier) in 24, and that much higher in 11. Only 10 of the lower ones were converged saddles that lead to the products, and those were at most 0.5 eV lower.", "As a test of the program alone, VASP made r²SCAN+rVV10 single points on the same structures for 1099 steps of smaller fragments without spin. Its barriers differed from our DFT code's by a mean 0.004 eV (0.6% of their mean size), and by at most 0.03."], "outcome": "The top is a saddle that was converged on DFT's forces, with a negative curvature along its mode. DFT relaxations from its two sides gave the structures before and after it. Those could stop at 0.05 eV/Å, so either may be a shelf and no true minimum.", "top_above_the_reactants_eV": {"rev-vdW-DF2": 0.38, "r²SCAN+rVV10": 0.43, "optB88-vdW": 0.32, "RPBE": 0.31, "range": "0.12 eV, 33% of their mean size (0.11 eV without RPBE)"}, "reaction_energy_eV": {"rev-vdW-DF2": 0.11, "r²SCAN+rVV10": 0.28, "optB88-vdW": 0.07, "RPBE": 0.02, "range": "0.26 eV, 217% of their mean size (0.21 eV without RPBE)", "signs": "too near zero to tell"}, "rates": {"about": "By transition-state theory, at kT/h over the highest in free energy of the top and the two sides, with no tunnelling, diffusion or count of equivalent paths. Where two fragments meet, a constant is per site, and is to be multiplied by both coverages. The adsorbate's atoms vibrate harmonically on a rigid slab, with imaginary modes and those under 50 cm⁻¹ raised to that, which understates the entropy of what is loosely bound.", "°C": [200, 300, 400], "forward": {"rev-vdW-DF2_zero_point_change_to_the_top_eV": -0.04, "rev-vdW-DF2_prefactor_over_the_top_at_300_°C_per_s": "1.2e+13", "log10_rate_constant_per_s": {"rev-vdW-DF2": [9.4, 10.1, 10.6], "r²SCAN+rVV10": [8.8, 9.6, 10.2], "optB88-vdW": [9.9, 10.5, 11.0], "RPBE": [10.1, 10.7, 11.1], "range": [1.3, 1.1, 0.9], "range_without_RPBE": [1.1, 0.9, 0.8]}}, "backward": {"rev-vdW-DF2_zero_point_change_to_the_top_eV": 0.0, "rev-vdW-DF2_prefactor_over_the_top_at_300_°C_per_s": "4.5e+12", "log10_rate_constant_per_s": {"rev-vdW-DF2": [9.8, 10.4, 10.7], "r²SCAN+rVV10": [11.0, 11.3, 11.6], "optB88-vdW": [9.9, 10.4, 10.8], "RPBE": [9.6, 10.1, 10.6], "range": [1.4, 1.2, 1.0], "range_without_RPBE": [1.2, 0.9, 0.9]}}}, "in_rev-vdW-DF2": {"apart": {"AlH3Cl*": "Al to 4 Al and 1 Cu; Cl to 1 Al; H to 1 Al (×3)", "AlH3*": "Al to 4 Al and 1 Cu; H to 1 Al (×3)", "Cl*": "Cl to 1 Al"}, "along_the_path": {"before": {"eV_against_the_top_on_the_structures_mesh": -0.37, "parting_Al1–Cl2_Å": 2.57, "bonded": "Al to 3 Al; Cl to 1 Al; H to 1 Al (×2)"}, "top": {"eV_against_the_top_on_the_structures_mesh": 0.0, "parting_Al1–Cl2_Å": 4.17, "bonded": "Al to 3 Al; Cl to 1 Al; H to 1 Al (×2)"}, "after": {"eV_against_the_top_on_the_structures_mesh": -0.11, "parting_Al1–Cl2_Å": 4.84, "bonded": "Al to 3 Al; Cl to 2 Al; H to 1 Al (×2)"}}, "at_the_top": {"bonds_to_the_slab_Å": {"Al1–Al(s)": [2.6, 2.71, 3.0], "Cl2–Al(s)": [2.23], "H3–Al(s)": [1.77], "H5–Al(s)": [1.78]}, "own_bonds_Å": {"Al1–H3": 1.74, "Al1–H4": 1.59, "Al1–H5": 1.72}, "bader_charge_e": "not given, as its basins were doubtful", "work_function_eV": {"clean": 4.06, "with_it": 4.34}, "largest_move_of_a_slab_atom_Å": 0.37, "wavenumbers_cm-1": "58i 62 144 156 247 256 378 392 494 623 1047 1186 1309 1452 1871", "structure_Å": "Al1 0.00 0.00 2.15; Cl2 2.90 -3.00 2.07; H3 -0.91 -1.46 1.88; H4 0.50 0.03 3.66; H5 -1.31 1.09 1.89; Al(s) -1.67 1.57 0.22; Al(s) -0.80 -1.61 0.12; Al(s) 1.29 0.46 -0.06; Al(s) 2.34 -2.42 -0.01"}}, "run_times": ["a search for a fragment's poses with the learned potential PET-MAD (93 atoms): 189 s on 16 vCPUs (AMD EPYC).", "a search for a step's saddles with the learned potential PET-MAD (93 atoms): 1,206 s on 16 vCPUs (AMD EPYC).", "rev-vdW-DF2 search for a saddle and its ends in our DFT code, with the learned potential PET-MAD choosing the steps (93 atoms): 925 s on 16 vCPUs (AMD EPYC).", "rev-vdW-DF2 relaxation of a slab in our DFT code (88 atoms): 45 s on 16 vCPUs (AMD EPYC).", "rev-vdW-DF2 single point on a slab in our DFT code, with a search for lower electronic states, 3 runs (88 to 93 atoms): 29 to 243 s each on 16 vCPUs (AMD EPYC).", "r²SCAN+rVV10 single point on a slab in our DFT code, with a search for lower electronic states, 2 runs (88 to 93 atoms): 112 to 151 s each on 16 vCPUs (AMD EPYC).", "optB88-vdW single point on a slab in our DFT code, with a search for lower electronic states, 2 runs (88 to 93 atoms): 32 to 63 s each on 16 vCPUs (AMD EPYC).", "RPBE single point on a slab in our DFT code, with a search for lower electronic states, 2 runs (88 to 93 atoms): 34 to 57 s each on 16 vCPUs (AMD EPYC).", "searches for saddles and their ends with a learned potential, and not DFT (93 atoms): 6 s on one shared H100.", "rev-vdW-DF2 force constants of an adsorbate by finite differences in our DFT code (93 atoms): 797 s on 16 vCPUs (AMD EPYC)."]}